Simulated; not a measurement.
{"formula": "TlPbMn2Cl8", "space_group": "P-3", "property": "magnetic ground state among collinear orders", "method": {"name": "r²SCAN+U+rVV10 (U = 1.7 eV on Mn)", "program": "dft", "known_error": "On oxides and halides with a U in our tests, it told rightly whether a magnet has a net moment or is an antiferromagnet in 158 of 184, missed measured ordered moments by 0.3 μB on average, and gave an order to 10 of 11 that really have none. Its competing phases and elements may have used any of our builds. Put on one zero, their energies agreed within 0.13 meV per atom in nine of ten, but about one magnetic run in fifty ended in another state."}, "notes": ["The moments are spins alone, and a site's is that within a sphere whose radius is about 0.4 of its atom's shortest bond.", "A label such as Cl2 counts that element's sites, in the structure's order.", "The values with spin–orbit coupling rest on a further run, with no atom moved and the spins started along c. All the others leave it out.", "In our tests on five chlorides and bromides, the gap in r²SCAN with a U was up to 1.5 eV too narrow."], "caution": "Some of these results are doubtful; see the notes after them.", "structure": {"cell": {"a": 6.416, "c": 9.315}, "sites": [["Tl", "1a", 0, 0, 0], ["Pb", "1b", 0, 0, 0.5], ["Mn", "2d", "1/3", "2/3", 0.2384], ["Cl", "2d", "1/3", "2/3", -0.0063], ["Cl", "6g", -0.0205, 0.3227, 0.3173]], "relaxed_in": "r²SCAN+U+rVV10 (U = 1.7 eV on Mn)", "starting_structure": "a calculated one from the Alexandria database"}, "values": {"magnetic_order": "ferromagnetic", "kind_of_order_is_decided_in_this_method": true, "net_moment_μB_per_formula_unit": 9.0, "magnetisation_T": 0.32, "site_moments_μB": {"Pb": -0.12, "Mn": 4.18, "Cl2": -0.05}, "with_spin_orbit": {"sizes_of_spin_moments_μB": {"Mn": 4.18}, "net_spin_moment_μB_per_formula_unit": 9.0}, "without_it_on_the_same_k_points": {"sizes_of_spin_moments_μB": {"Mn": 4.18}, "net_spin_moment_μB_per_formula_unit": 9.0}, "list_of_orders": [{"order": "parallel spins", "energy_meV_per_magnetic_atom": 0}, {"order": "spins opposed in all of the Mn–Mn pairs at 5.78 Å and none at 6.12 Å", "energy_meV_per_magnetic_atom": 8.3}, {"order": "spins opposed in 1/6 of the Mn–Mn pairs at 5.78 Å and 1/3 at 6.12 Å", "energy_meV_per_magnetic_atom": 25}, {"order": "spins opposed in 2/3 of the Mn–Mn pairs at 5.78 Å and 2/3 at 6.12 Å", "energy_meV_per_magnetic_atom": 49}]}, "ground_state": {"method": "r²SCAN+U+rVV10", "program": "dft", "energy_above_hull_meV_per_atom": 148}, "notes_on_the_results": {"notes": ["By their coarse meshes of k-points, the list's energies can be several meV off.", "This is the lowest state found from nine collinear starts. The list's distances and energies, per Mn, are from rougher runs with fewer k-points, on the structure relaxed from parallel spins. With the two compared states relaxed and with the full k-points, the best other state lies 7.8 meV per Mn higher. The list leaves out further states, from +50 up.", "The electrons with a U may settle in several states, and this is the lowest that a search found in this cell."]}}